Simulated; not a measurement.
{"formula": "C7H8Br2Pd", "space_group": "Pnma", "property": "orbital make-up of the electronic states", "method": {"name": "r²SCAN+rVV10, with Löwdin's projections of the states", "program": "our DFT code", "known_error": "In our tests on 61 crystals, our DFT code and VASP agreed within 0.05 eV on a centre and 1 point on a share nine times in ten, but another choice of orbitals often changes a share by 10 to 60% of itself, and typically moves a centre by 0.1 eV, or by 0.3 for an early metal's d and 0.7 for a metal's p."}, "notes": ["Our DFT code projects the states on free atoms' orbitals, made orthogonal by Löwdin's method, and our own script averages over energy, so counts and shares are approximate.", "A shell's centre is the mean energy of the middle 80% of its filled states, over all its element's atoms, and its marks are the means around their 10% and 90% points. Its count includes its share of the bonds, so a formally empty shell has one too.", "Energies are from the valence-band top, and states are counted down to −12 eV, or −17 for C 2p and Br 4p. A shell may have gaps between its marks, so its centre is a mean and needn't be a level. Weight in a distant band can pull a mark far out, and the centre too.", "The shares of the highest filled and the lowest empty state are means over any states that are degenerate with them. Those within 0.3 eV can differ, since a flatter band nearby can outweigh that state.", "The rest of the states lies in shells that aren't named, such as most elements' outer s, or in no orbital, as between the atoms. Most metals' empty p shells aren't projected on, so their neighbours' counts and shares take in part of that weight.", "These states are calculated without spin–orbit coupling, which would split Br 4p.", "The remaining notes are on the crystal's structure and ground state.", "In a crystal of molecules, the gap in r²SCAN+rVV10 was typically 35 to 45% narrower than by G₀W₀ in our tests."], "structure": {"cell": {"a": 12.661, "b": 7.295, "c": 8.892}, "sites": [["Pd", "4c", 0.0672, 0.25, 0.0858], ["C", "4c", 0.1035, 0.25, 0.4873], ["C", "8d", 0.0102, 0.6545, 0.7104], ["C", "8d", 0.0917, 0.0952, 0.3703], ["C", "8d", 0.1758, 0.1547, 0.2559], ["H", "4c", 0.0416, 0.25, 0.5731], ["H", "4c", 0.1812, 0.25, 0.5406], ["H", "8d", 0.0731, 0.5629, 0.7451], ["H", "8d", 0.0965, 0.5466, 0.4062], ["H", "8d", 0.232, 0.0631, 0.2038], ["Br", "4c", 0.1946, 0.25, 0.8789], ["Br", "4c", 0.4128, 0.25, 0.5815]], "relaxed_in": "r²SCAN+rVV10", "starting_structure": "a measured one from the Crystallography Open Database"}, "values": {"filled_shells": {"Pd 4d": {"electrons_per_atom": 8.6, "centre_eV": -2.32, "lower_mark_eV": -4.5, "upper_mark_eV": -0.6}, "C 2p": {"electrons_per_atom": 3.0, "centre_eV": null, "lower_mark_eV": null, "upper_mark_eV": -1.9}, "H 1s": {"electrons_per_atom": 0.7, "centre_eV": -5.97, "lower_mark_eV": -9.4, "upper_mark_eV": -2.9}, "Br 4p": {"electrons_per_atom": 5.5, "centre_eV": -1.09, "lower_mark_eV": -3.1, "upper_mark_eV": -0.2}}, "shares_within_0.3_eV_of_the_valence_band_top_percent": {"Br 4p": 74, "Pd 4d": 20, "C 2p": 5, "the rest": 1}, "shares_within_0.3_eV_of_the_conduction_band_bottom_percent": {"Pd 4d": 36, "C 2p": 33, "Br 4p": 23, "H 1s": 1, "the rest": 6}, "shares_of_the_highest_filled_state_percent": {"Br 4p": 68, "Pd 4d": 26, "C 2p": 4, "the rest": 1}, "shares_of_the_lowest_empty_state_percent": {"Pd 4d": 37, "C 2p": 33, "Br 4p": 22, "H 1s": 1, "the rest": 6}}, "ground_state": {"method": "r²SCAN+rVV10", "program": "our DFT code", "energy_above_hull_meV_per_atom": 177, "magnetic_order": "none"}, "notes_on_the_results": {"notes": ["Part of C 2p lies far down, among the s bands, which pull its lower mark down to −10.6 eV, and can pull its centre too, which comes out at −5.19 eV, so neither is given as a value."]}, "run_times": {"this_property": ["Our DFT code, r²SCAN+rVV10 single point with density of states (72 atoms, 36 k-points, 280-point k-mesh for the density of states): 76 s on 16 vCPUs (AMD EPYC)."]}}